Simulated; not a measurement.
{"material": "amorphous SiO₂/largely crystalline HfO₂ with an oxide layer of 50% Ca and 50% V", "family": "dipole layers between amorphous silica and largely crystalline hafnia", "design": {"dopant": "V", "codopant": "Ca", "share": 50}, "added_cations_1e14_per_cm2": {"Ca": 3.63, "V": 3.63}, "method": "Learned potentials made this structure. NEP89 quenched the two films, and PET-MAD relaxed them, and then, with every mass set to 25 u, melted the middle of the stack at 5000 K, held it at 3200 K for 4.5 ps, cooled it to 1400 K in 9 ps and then to 100 K, and relaxed it. r²SCAN at 500 eV (PAW, Γ point, dipole correction) then relaxed it for up to 12 steps, towards 0.12 eV/Å. Atoms tagged 0 stayed where the potentials put them, and those tagged 2 moved as one body. The undoped stacks' and crystalline oxides' values were calculated beforehand in the DFT code, with the same PAW files. A threshold shift is the vacuum step of a blank, which is the same stack with a layer of HfO₂, less this stack's.", "check_against_measurements": "This method missed its check: for six elements, differences between mean shifts were 0.32 V off, where 0.25 was allowed and predicting no change gives 0.44. That supports a large change's direction, and not its size. The other quantities are unchecked. No measured shift was compared for Ca. No measured shift was compared for V.", "limits": "There is no silicon channel, gate metal or fixed charge, and the layer was put at the interface by hand. The potentials have no explicit long-range electrostatics. PET-MAD's energies favour large dipoles more than r²SCAN's do, so it probably exaggerates differences between layers. The slab's free faces can set its gap. The melt's height is fixed by an assumed volume for each oxide, which the added thickness mostly repeats.", "note": "This is one small glass. Its step scatters from glass to glass by 0.6 to 1.2 V, depending on the layer, so only the mean of many is a prediction. A state's shares are as the DFT code divides it among the atoms, and another division would give other shares.", "zero_of_the_shifts": "The blank only adds HfO₂ to HfO₂, which should shift nothing, yet its vacuum step lies 0.26 ± 0.05 V from that of the stack with no layer, for an unknown cause. So the zero of these shifts is unsure by about that much, and those from the blank were mostly more negative than the measured ones.", "threshold_shift_of_all_cells_V": {"mean": -0.454, "standard_error": 0.074, "cells": 126, "mean_from_the_stack_with_no_layer": -0.197}, "r2SCAN": {"vacuum_step_hafnia_less_silica_eV": -2.855, "slab_gap_eV": 0.663, "highest_filled_state_shares": {"Si": 0.05, "O": 0.93, "Hf": 0.0, "V": 0.0, "Ca": 0.01}, "lowest_empty_state_shares": {"Si": 0.0, "O": 0.27, "Hf": 0.03, "V": 0.7, "Ca": 0.0}, "threshold_shift_V": 1.315, "largest_force_left_eV_per_angstrom": 0.112, "dopants": {"Ca": {"effective_coordination_number": 4.71, "oxygen_bond_angstrom": 2.32, "share_of_its_oxygens_on_Si": 0.5, "share_of_its_oxygens_on_Hf": 0.44}, "V": {"effective_coordination_number": 3.83, "oxygen_bond_angstrom": 1.714, "share_of_its_oxygens_on_Si": 0.06, "share_of_its_oxygens_on_Hf": 0.81}}, "Si_O_Si_bridges": 45, "oxygens_on_one_Si": 6, "O_O_bonds": 0}, "structure_from_the_learned_potentials": {"cell_angstrom": [10.5, 10.5, 30.0], "elements": "Si O Si O O O O Si Si Si O Si Si O O O O O Si O O O Si Si O O Si O O Si Si O Si O O O O O Si O O Si O O O O O Si Si O O O O Si Si O O O O O O Si Si O O O O Si O Si O O O Hf Hf O Hf Hf O Hf Hf O O O O O O O O O Hf Hf Hf O O O O O O O Hf Hf Hf Hf O O O O Hf O O O Hf O O Hf O O O O O Hf O O O O O Hf O O O O Hf O Hf Hf Hf Hf O O O O O Hf V O V Ca O O V O O O Ca O V O O O O O O O Ca Ca", "tags": "1111100100001101100111010101011000010011100001010010110000011100101110112221112112112111112221111212111212121111121222121121221211121111121112211111111111111111111111", "positions_angstrom": [[6.396, 6.864, 9.876], [0.396, 10.075, 12.356], [1.893, 4.508, 10.819], [4.901, 10.22, 11.165], [7.139, 0.483, 9.851], [4.228, 0.771, 6.224], [3.615, 0.023, 8.579], [10.228, 6.478, 10.359], [8.544, 1.323, 6.34], [1.654, 8.799, 6.845], [7.317, 7.693, 6.322], [6.32, 3.353, 6.376], [7.736, 5.519, 11.899], [7.364, 3.205, 10.282], [10.498, 6.438, 8.766], [6.386, 5.706, 11.027], [8.962, 5.6, 10.834], [3.289, 8.769, 6.675], [4.272, 9.977, 7.194], [7.02, 8.122, 10.678], [2.419, 1.123, 12.882], [7.785, 6.81, 12.869], [1.027, 1.058, 6.056], [5.999, 3.169, 9.372], [3.034, 5.487, 8.241], [5.011, 2.106, 10.055], [7.544, 6.204, 6.964], [10.081, 8.006, 10.802], [8.376, 9.32, 8.205], [5.837, 0.87, 10.742], [7.704, 2.671, 11.845], [3.107, 3.1, 7.35], [0.102, 6.146, 7.186], [7.594, 2.522, 5.792], [7.888, 10.376, 5.924], [9.047, 1.958, 12.221], [9.104, 5.886, 6.657], [1.35, 9.315, 8.386], [1.967, 10.364, 11.894], [9.668, 10.457, 10.191], [0.995, 5.812, 11.087], [2.081, 4.222, 7.886], [1.308, 1.248, 7.661], [0.946, 4.78, 6.878], [2.177, 1.953, 5.277], [1.753, 3.513, 12.055], [8.712, 1.345, 7.985], [7.17, 8.254, 12.346], [7.343, 9.203, 6.925], [6.665, 4.953, 6.384], [6.423, 1.648, 12.149], [1.139, 9.95, 5.797], [5.86, 8.585, 13.171], [4.106, 5.591, 9.429], [8.544, 0.18, 9.109], [5.803, 9.532, 7.316], [6.145, 2.661, 7.855], [0.892, 7.412, 6.536], [7.179, 6.339, 8.543], [7.659, 4.115, 12.704], [1.526, 3.798, 9.384], [1.938, 2.606, 13.362], [2.012, 0.276, 8.773], [4.918, 3.121, 5.54], [3.403, 5.122, 10.815], [10.025, 1.533, 5.696], [1.863, 0.484, 10.373], [9.725, 9.424, 11.436], [5.263, 4.552, 9.093], [3.613, 2.255, 6.05], [4.814, 7.046, 9.5], [8.413, 9.373, 12.421], [2.086, 9.646, 22.874], [9.092, 7.975, 24.004], [0.353, 5.538, 22.396], [0.452, 6.0, 20.322], [9.065, 2.654, 21.814], [6.93, 1.811, 16.44], [9.102, 4.549, 22.901], [0.672, 3.968, 19.345], [5.74, 7.692, 20.12], [7.343, 6.73, 24.132], [2.514, 9.68, 20.095], [7.269, 3.634, 21.263], [5.59, 1.583, 23.578], [0.013, 7.39, 13.462], [3.759, 9.568, 15.244], [7.275, 2.459, 18.299], [1.657, 2.172, 19.766], [7.493, 1.13, 21.566], [3.833, 0.248, 23.411], [7.334, 0.247, 23.422], [5.59, 7.984, 23.997], [3.965, 9.91, 17.635], [3.836, 3.676, 21.321], [0.616, 4.226, 17.415], [9.014, 7.432, 18.194], [3.845, 9.17, 24.714], [8.567, 7.865, 15.353], [9.093, 1.579, 23.594], [9.083, 7.61, 20.129], [3.903, 0.501, 19.413], [7.151, 0.34, 19.536], [3.853, 5.542, 22.394], [5.386, 4.461, 18.934], [2.092, 1.583, 23.576], [3.823, 2.349, 18.152], [2.081, 7.076, 22.197], [7.483, 4.298, 18.964], [3.694, 1.13, 21.571], [5.268, 9.624, 19.899], [9.249, 3.606, 19.661], [2.148, 2.613, 21.855], [5.603, 4.556, 22.891], [7.462, 6.097, 20.393], [0.332, 0.245, 23.421], [5.583, 7.075, 22.192], [3.842, 6.728, 24.135], [3.577, 4.712, 16.57], [0.338, 9.165, 24.722], [3.861, 6.802, 20.43], [7.576, 7.059, 16.943], [7.332, 9.168, 24.722], [0.396, 3.616, 21.505], [2.102, 4.553, 22.893], [0.343, 6.724, 24.141], [5.552, 1.632, 19.987], [7.358, 5.54, 22.394], [6.124, 7.136, 18.32], [8.604, 1.999, 15.606], [6.529, 0.068, 17.584], [5.592, 9.648, 22.862], [2.234, 9.117, 16.618], [7.577, 8.877, 20.268], [0.526, 0.223, 19.592], [1.822, 5.934, 16.932], [5.542, 2.609, 21.772], [2.089, 7.978, 24.003], [5.899, 0.503, 15.223], [2.609, 4.842, 18.928], [0.249, 1.097, 21.587], [9.096, 7.072, 22.196], [9.086, 9.642, 22.876], [2.047, 7.738, 20.177], [10.254, 7.685, 14.999], [1.316, 10.468, 17.817], [5.239, 9.75, 16.264], [4.693, 0.112, 13.249], [2.835, 9.144, 12.384], [1.882, 7.553, 18.133], [3.943, 3.999, 18.231], [5.985, 8.302, 16.057], [5.784, 3.332, 15.633], [0.189, 8.781, 20.289], [3.811, 7.608, 13.601], [9.127, 0.546, 19.279], [4.414, 4.131, 15.032], [0.7, 2.632, 14.351], [4.762, 5.444, 14.169], [0.58, 9.196, 15.455], [7.844, 5.077, 17.159], [0.143, 6.144, 15.848], [2.605, 7.22, 15.669], [3.31, 3.104, 14.189], [9.77, 3.929, 15.572], [9.706, 0.842, 13.972]]}, "structure_after_r2SCAN": {"cell_angstrom": [10.5, 10.5, 30.0], "elements": "Si O Si O O O O Si Si Si O Si Si O O O O O Si O O O Si Si O O Si O O Si Si O Si O O O O O Si O O Si O O O O O Si Si O O O O Si Si O O O O O O Si Si O O O O Si O Si O O O Hf Hf O Hf Hf O Hf Hf O O O O O O O O O Hf Hf Hf O O O O O O O Hf Hf Hf Hf O O O O Hf O O O Hf O O Hf O O O O O Hf O O O O O Hf O O O O Hf O Hf Hf Hf Hf O O O O O Hf V O V Ca O O V O O O Ca O V O O O O O O O Ca Ca", "tags": "1111100100001101100111010101011000010011100001010010110000011100101110112221112112112111112221111212111212121111121222121121221211121111121112211111111111111111111111", "positions_angstrom": [[6.399, 6.888, 9.863], [0.458, 10.052, 12.335], [1.921, 4.51, 10.81], [4.91, 10.26, 11.193], [7.155, 0.491, 9.873], [4.228, 0.771, 6.224], [3.615, 0.023, 8.579], [10.227, 6.458, 10.352], [8.544, 1.323, 6.34], [1.654, 8.799, 6.845], [7.317, 7.693, 6.322], [6.32, 3.353, 6.376], [7.729, 5.543, 11.887], [7.363, 3.24, 10.269], [10.498, 6.438, 8.766], [6.36, 5.76, 11.052], [8.935, 5.607, 10.804], [3.289, 8.769, 6.675], [4.272, 9.977, 7.194], [7.046, 8.142, 10.666], [2.5, 1.095, 12.879], [7.831, 6.832, 12.855], [1.027, 1.058, 6.056], [5.996, 3.187, 9.361], [3.034, 5.487, 8.241], [5.022, 2.13, 10.07], [7.544, 6.204, 6.964], [10.118, 7.988, 10.806], [8.376, 9.32, 8.205], [5.852, 0.897, 10.75], [7.716, 2.715, 11.82], [3.107, 3.1, 7.35], [0.102, 6.146, 7.186], [7.594, 2.522, 5.792], [7.888, 10.376, 5.924], [9.084, 2.034, 12.176], [9.104, 5.886, 6.657], [1.35, 9.315, 8.386], [2.04, 10.334, 11.886], [9.688, 10.456, 10.178], [0.955, 5.754, 11.112], [2.081, 4.222, 7.886], [1.308, 1.248, 7.661], [0.946, 4.78, 6.878], [2.177, 1.953, 5.277], [1.867, 3.499, 12.047], [8.712, 1.345, 7.985], [7.229, 8.277, 12.323], [7.343, 9.203, 6.925], [6.665, 4.953, 6.384], [6.457, 1.675, 12.15], [1.139, 9.95, 5.797], [5.939, 8.617, 13.177], [4.112, 5.623, 9.413], [8.544, 0.18, 9.109], [5.803, 9.532, 7.316], [6.145, 2.661, 7.855], [0.892, 7.412, 6.536], [7.179, 6.339, 8.543], [7.643, 4.142, 12.693], [1.552, 3.787, 9.39], [2.079, 2.595, 13.343], [2.012, 0.276, 8.773], [4.918, 3.121, 5.54], [3.402, 5.19, 10.809], [10.025, 1.533, 5.696], [1.892, 0.469, 10.382], [9.778, 9.417, 11.409], [5.267, 4.576, 9.103], [3.613, 2.255, 6.05], [4.823, 7.078, 9.478], [8.476, 9.386, 12.408], [2.271, 9.572, 22.88], [9.277, 7.901, 24.01], [0.538, 5.464, 22.402], [0.629, 5.917, 20.33], [9.254, 2.582, 21.816], [7.119, 1.717, 16.444], [9.286, 4.475, 22.907], [0.843, 3.904, 19.356], [5.922, 7.6, 20.123], [7.528, 6.656, 24.138], [2.705, 9.587, 20.115], [7.448, 3.557, 21.276], [5.775, 1.509, 23.584], [0.119, 7.361, 13.413], [3.92, 9.513, 15.251], [7.47, 2.36, 18.306], [1.809, 2.101, 19.779], [7.678, 1.052, 21.573], [4.018, 0.174, 23.417], [7.519, 0.173, 23.428], [5.774, 7.91, 24.003], [4.161, 9.802, 17.646], [4.021, 3.594, 21.342], [0.759, 4.197, 17.451], [9.146, 7.397, 18.198], [4.029, 9.096, 24.72], [8.737, 7.696, 15.364], [9.278, 1.505, 23.6], [9.259, 7.546, 20.132], [4.093, 0.394, 19.414], [7.33, 0.247, 19.544], [4.038, 5.468, 22.4], [5.568, 4.325, 18.916], [2.276, 1.509, 23.582], [3.985, 2.221, 18.143], [2.266, 7.002, 22.203], [7.661, 4.185, 18.978], [3.876, 1.047, 21.579], [5.454, 9.529, 19.911], [9.43, 3.483, 19.692], [2.329, 2.531, 21.858], [5.788, 4.482, 22.897], [7.65, 6.013, 20.397], [0.516, 0.171, 23.427], [5.768, 7.001, 22.198], [4.027, 6.654, 24.141], [3.752, 4.584, 16.547], [0.523, 9.091, 24.728], [4.043, 6.699, 20.445], [7.722, 6.967, 16.955], [7.517, 9.094, 24.728], [0.581, 3.546, 21.534], [2.287, 4.479, 22.898], [0.528, 6.65, 24.147], [5.727, 1.548, 19.994], [7.542, 5.466, 22.4], [6.252, 7.023, 18.327], [8.781, 1.918, 15.605], [6.7, -0.02, 17.599], [5.776, 9.574, 22.868], [2.42, 9.023, 16.616], [7.75, 8.79, 20.307], [0.712, 0.141, 19.596], [2.04, 5.857, 16.907], [5.723, 2.523, 21.773], [2.273, 7.904, 24.008], [6.056, 0.444, 15.233], [2.811, 4.714, 18.932], [0.43, 1.019, 21.598], [9.28, 6.998, 22.202], [9.271, 9.568, 22.882], [2.23, 7.657, 20.177], [10.418, 7.584, 14.967], [1.514, 10.379, 17.838], [5.407, 9.681, 16.261], [4.763, 0.12, 13.275], [2.887, 9.114, 12.419], [2.06, 7.457, 18.141], [4.122, 3.871, 18.206], [6.177, 8.24, 16.07], [5.972, 3.257, 15.662], [0.379, 8.693, 20.308], [3.952, 7.563, 13.539], [9.308, 0.411, 19.283], [4.622, 4.057, 15.008], [0.855, 2.624, 14.353], [4.969, 5.419, 14.229], [0.764, 9.053, 15.479], [8.047, 4.993, 17.2], [0.414, 6.038, 15.754], [2.859, 7.142, 15.694], [3.477, 3.082, 14.147], [9.934, 3.878, 15.61], [9.797, 0.898, 13.852]]}, "run_times": ["melt and quench of 2 cells with the learned potential PET-MAD, 64 runs (166 atoms): 2,355 to 5,177 s each on 4 vCPUs (AMD EPYC, Intel Xeon).", "r²SCAN relaxation, 128 runs (166 atoms): 123 to 894 s each on 16 vCPUs (AMD EPYC, Intel Xeon).", "HSE06 single point, 4 runs (166 atoms): 862 to 1,132 s each on 16 vCPUs (Intel Xeon)."]}